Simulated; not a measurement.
{"formula": "SiO2", "space_group": "P6_222", "property": "quasiparticle band gap", "method": {"name": "G₀W₀ from r²SCAN, without phonons or spin–orbit coupling", "program": "dft", "known_error": "In our tests on 11 crystals to which it gave over 7 eV, G₀W₀ from r²SCAN missed the measured band gap by 0.45 eV on average and by up to 0.9, and was too wide in all five oxides and too narrow in three of four fluorides."}, "notes": ["Those differ slightly, which adds to the error of any difference between the runs, and can by itself fail a check.", "Excitons absorb light below this gap: by some tens of meV in a covalent semiconductor, by up to several tenths of an eV in an oxide, and by 1 to 4 eV where molecular ions or separate groups, such as NO₂⁻ or VO₄³⁻, hold them.", "The DFT code gives the quasiparticle levels, and our own scripts extrapolate them in plane waves and k-points and interpolate them onto a denser mesh of k-points.", "Coordinates of k are in the reciprocal axes of the conventional cell.", "The remaining notes are on the crystal's structure and ground state.", "A real form can lie above another if it is made at high pressure or temperature. DFT can also misrank two forms, as r²SCAN puts rutile above anatase, and hcp Co above bcc."], "caution": "Some of these results are doubtful; see the notes after them.", "values": {"band_gap_eV": 9.49, "gap_type": "indirect", "valence_top_at": "M", "conduction_bottom_at": "Γ", "least_direct_gap_eV": 9.69, "least_direct_gap_at": "Γ", "numerical_error_eV": 0.11, "quasiparticle_weight_at_valence_top": 0.82, "quasiparticle_weight_at_conduction_bottom": 0.88, "gap_between_the_same_states_in_r²SCAN_eV": 6.3, "gap_between_the_same_states_with_bare_exchange_eV": 15.8}, "measured": ["Measured on SiO2 (amorphous): band gap 8.9 eV (approximate).", "Measured on SiO2 (amorphous, fused silica): band gap 9.0 eV (298 K).", "Measured on SiO2 (P42/mnm): optical gap 8.75 eV (single crystal, 290 K, optical absorption threshold)."], "structure": {"cell": {"a": 5.06, "c": 5.54}, "sites": [["Si", "3c", 0.5, 0, 0], ["O", "6j", 0.2083, 0.4166, 0.5]], "relaxed_in": "r²SCAN", "starting_structure": "a measured one from the Crystallography Open Database"}, "ground_state": {"method": "r²SCAN", "program": "dft", "energy_above_hull_meV_per_atom": 10, "band_gap_eV": 6.29, "magnetic_order": "none"}, "notes_on_the_results": {"notes": ["In r²SCAN the valence-band top is at a point near k = (0, 0, 0.43), where G₀W₀'s band is too near its own top to tell which is higher.", "On 100 k-points, with the screening and the empty bands cut off at 100 eV, G₀W₀'s gap is an unconverged 8.76 eV. Extrapolating the mesh, from 48 and 100 points, changes that by −0.01 eV. Extrapolating the basis, by runs with harder PAW files and cutoffs of up to 260 eV on a coarser mesh, and by a remainder that is fitted to higher cutoffs in small cells, changes it by +0.74 eV. An edge lies between the mesh's points, where the correction is interpolated. The numerical error is about ±0.11 eV, mostly from the basis.", "Leaving out phonons usually makes so wide a gap wider than the real one, but G₀W₀ itself can fall short here, and the two errors then partly cancel: against measured gaps with the phonons' narrowing removed, G₀W₀ from r²SCAN was 0.3 eV too narrow in MgO and 0.9 in LiF.", "The remaining notes are on the crystal's structure and ground state.", "The crystal lies 10 meV per atom above another structure of this formula, a measured one (COD 9005017) in space group P3_221."]}, "run_times": {"this_property": ["G₀W₀@r²SCAN quasiparticle energies with their ground state, 3 runs (9 atoms, 303 bands, 100 eV screening cutoff): from 4 s (2×2×2 k-mesh) to 25 s (100 k-points) on 4 vCPUs (AMD EPYC), summing to 43 s.", "G₀W₀@r²SCAN quasiparticle energies with their ground state, 3 runs (9 atoms, 2×2×2 k-mesh): from 14 s (324 bands, 105 eV screening cutoff) to 2.4 min (1,193 bands, 260 eV screening cutoff) on 4 vCPUs (AMD EPYC), summing to 3.2 min.", "r²SCAN single point with band energies (9 atoms, 100 k-points, bands at 18 k-points): 13 s on 4 vCPUs (AMD EPYC 7R43).", "Together these used 17 vCPU-minutes."]}}